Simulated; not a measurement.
{"material": "amorphous Ba₀.₅Y₀.₅O₁.₀₇N₀.₁₂ on Si", "family": "amorphous insulators on silicon, germanium and other cubic channels", "design": {"channel": "Si", "host": "Y", "guest": "Ba", "share": 0.5, "nitrogen": 0.1}, "what": "one periodic stack of amorphous Ba₀.₅Y₀.₅O₁.₀₇N₀.₁₂ and Si(001), with two interfaces", "formula": "Ba23Y23N7O63Si88", "method": "A stack is periodic, with two abrupt interfaces on Si(001), and has no native oxide, interlayer, hydrogen or fixed charge. The insulator has just enough extra anions to take the electrons of the faces' cut bonds. The insulator was melted and quenched between the faces by the learned potential PET-MAD, with every mass set to 25 u, under restraints that keep the channel whole, its back bonds free of anions, the anions apart and the film unpolarised. Then r²SCAN relaxed it for up to about eight steps at one k-point, with the channel's inner planes held, and lined up the two sides by the potentials at their atoms. The insulator's edges are medians over 6 cells of the glass alone, which PET-MAD quenched and r²SCAN relaxed. They are from PBE0 with 1/ε∞ of exact exchange, in one snapshot of PET-MAD's zero-point and 300 K vibrations. The channel's edges are HSE06's at r²SCAN's lattice, with the valence edge raised as spin–orbit coupling raises r²SCAN's. The code is our DFT code, but for the channel's lattice and spin–orbit shift and the glass's ε∞, which are VASP's.", "check_against_measurements": {"summary": "This method failed its check, against internal photoemission from one group on 12 channels and photoemission from seven groups on silicon. Between channels, a change in the insulator's conduction edge over the channel's valence edge was 0.68 eV off (root mean square), where 0.5 was allowed and predicting no change gives 0.70. A change of insulator was 0.69 eV off for electrons, against 0.64, and 0.87 for holes, against 0.92. Without silica, both were about twice as far off as predicting no change. Against internal photoemission, the conduction edges of insulators other than silica lay 0.5 eV too low on silicon, on average, and 0.5 eV too high on germanium. Barriers for holes were 0.7 eV too high on average, and Al₂O₃'s and HfO₂'s on silicon 0.9 to 2.3 eV too high. Nine of the alloy channels weren't compared, SiGe among them. The channel's gap, which the barrier for electrons subtracts, is unchecked, as are the density, the permittivity and the bonds.", "properties": {}}, "caveats": ["The potential feels no long-range field, and it sets where the ions near the interface end up, and so the interface's dipole. Melting eight pairs again in r²SCAN moved their mean barriers by up to 0.7 eV, and the standard errors leave that out.", "A stack has a gap if r²SCAN gives it over 0.3 eV at its one k-point. The others are averaged in, and the mean is unsound if they are the majority.", "By our own rule, a cell is partly crystallised if its cations' strongest Bragg peak is over half a perfect crystal's. Glassy ones have 0.15 to 0.4 of it, and some lie between.", "The hybrid's gaps of these glasses can miss those of real films by about 2 eV either way. Silica's is 9.9 eV against a measured 8.9 (Afanas'ev and Stesmans, 2000)."], "against_photoemission": "This very pair wasn't compared. In the check's Y₂O₃ on Si, the insulator's conduction edge over the channel's valence edge is 0.13 eV below the median of 2 series of measurements (whose values span 0.4 eV), and the barrier for holes is 0.14 eV below the median of 2 series of measurements (whose values span 0.8 eV). Nitrogen moves the valence edge, and this design may miss by another amount.", "this_stack": {"electron_barrier_ev": 1.1, "hole_barrier_ev": 1.046, "r2scan_gap_at_one_k_point_ev": 0.087}, "mean_of_all_stacks": {"electron_barrier_ev": 1.004, "hole_barrier_ev": 1.142, "percent_with_a_gap": 70.0}, "partly_crystallised": false, "strongest_bragg_peak_of_the_cations": 0.295, "mean_atom_of_the_channel_faces": {"bonds_to_insulator_anions": 2.062, "bonds_to_insulator_cations": 0.0, "bonds_along_the_face": 0.0, "share_with_under_four_bonds": 0.0}, "largest_force_left_ev_angstrom": 0.052, "quench_ps": 13.8, "structure_from_learned_potential": {"lattice_angstrom": [[10.88, 0.0, 0.0], [0.0, 10.88, 0.0], [0.0, 0.0, 34.568]], "sites_fractional": [["Si", 0.006, 0.0355, 0.3973], ["Si", 0.2206, 0.2328, 0.3956], ["Si", 0.974, 0.4716, 0.395], ["Si", 0.2716, 0.7661, 0.3928], ["Si", 0.4536, 0.9951, 0.4047], ["Si", 0.7692, 0.2679, 0.3953], ["Si", 0.5125, 0.5367, 0.3986], ["Si", 0.7241, 0.7184, 0.3964], ["Si", 0.1215, 0.3751, 0.3557], ["Si", 0.3675, 0.1261, 0.3576], ["Si", 0.1169, 0.8796, 0.3587], ["Si", 0.3797, 0.63, 0.3532], ["Si", 0.6173, 0.3793, 0.3599], ["Si", 0.8743, 0.1327, 0.3537], ["Si", 0.6422, 0.8613, 0.3526], ["Si", 0.8721, 0.6184, 0.3574], ["Si", 0.0014, 0.2522, 0.314], ["Si", 0.2464, 0.9986, 0.3165], ["Si", 0.9973, 0.7487, 0.3175], ["Si", 0.2502, 0.5007, 0.3159], ["Si", 0.4998, 0.2501, 0.3178], ["Si", 0.7538, 0.0007, 0.3145], ["Si", 0.5009, 0.7533, 0.3137], ["Si", 0.7459, 0.497, 0.3166], ["Si", 0.125, 0.125, 0.2754], ["Si", 0.375, 0.375, 0.2754], ["Si", 0.125, 0.625, 0.2754], ["Si", 0.375, 0.875, 0.2754], ["Si", 0.625, 0.125, 0.2754], ["Si", 0.875, 0.375, 0.2754], ["Si", 0.625, 0.625, 0.2754], ["Si", 0.875, 0.875, 0.2754], ["Si", 0.0, 0.0, 0.236], ["Si", 0.25, 0.25, 0.236], ["Si", 0.0, 0.5, 0.236], ["Si", 0.25, 0.75, 0.236], ["Si", 0.5, 0.0, 0.236], ["Si", 0.75, 0.25, 0.236], ["Si", 0.5, 0.5, 0.236], ["Si", 0.75, 0.75, 0.236], ["Si", 0.125, 0.375, 0.1967], ["Si", 0.375, 0.125, 0.1967], ["Si", 0.125, 0.875, 0.1967], ["Si", 0.375, 0.625, 0.1967], ["Si", 0.625, 0.375, 0.1967], ["Si", 0.875, 0.125, 0.1967], ["Si", 0.625, 0.875, 0.1967], ["Si", 0.875, 0.625, 0.1967], ["Si", 0.0, 0.25, 0.1574], ["Si", 0.25, 0.0, 0.1574], ["Si", 0.0, 0.75, 0.1574], ["Si", 0.25, 0.5, 0.1574], ["Si", 0.5, 0.25, 0.1574], ["Si", 0.75, 0.0, 0.1574], ["Si", 0.5, 0.75, 0.1574], ["Si", 0.75, 0.5, 0.1574], ["Si", 0.125, 0.125, 0.118], ["Si", 0.375, 0.375, 0.118], ["Si", 0.125, 0.625, 0.118], ["Si", 0.375, 0.875, 0.118], ["Si", 0.625, 0.125, 0.118], ["Si", 0.875, 0.375, 0.118], ["Si", 0.625, 0.625, 0.118], ["Si", 0.875, 0.875, 0.118], ["Si", 0.9998, 0.0004, 0.078], ["Si", 0.2489, 0.2505, 0.0785], ["Si", 0.0036, 0.497, 0.0791], ["Si", 0.2492, 0.7522, 0.0786], ["Si", 0.5026, 0.9975, 0.0805], ["Si", 0.7442, 0.2558, 0.079], ["Si", 0.4993, 0.5022, 0.0773], ["Si", 0.7502, 0.7508, 0.078], ["Si", 0.1313, 0.3781, 0.0374], ["Si", 0.3757, 0.1188, 0.0425], ["Si", 0.1249, 0.8748, 0.0378], ["Si", 0.3766, 0.6327, 0.0388], ["Si", 0.6246, 0.3806, 0.0366], ["Si", 0.8695, 0.1294, 0.0414], ["Si", 0.6276, 0.882, 0.0391], ["Si", 0.8784, 0.6218, 0.0413], ["Si", 0.9754, 0.2697, 0.0027], ["Si", 0.2765, 0.9814, 1.0], ["Si", 0.0181, 0.7209, 0.0009], ["Si", 0.2347, 0.5332, 0.9983], ["Si", 0.5123, 0.2261, 0.0037], ["Si", 0.7289, 0.0291, 0.9996], ["Si", 0.4854, 0.7779, 0.0005], ["Si", 0.7788, 0.4858, 0.9986], ["O", 0.9419, 0.7918, 0.9669], ["O", 0.1198, 0.972, 0.6312], ["O", 0.7471, 0.6228, 0.6572], ["Y", 0.4399, 0.1927, 0.6334], ["Ba", 0.0588, 0.6098, 0.7778], ["Y", 0.8223, 0.9231, 0.763], ["O", 0.1303, 0.1846, 0.7124], ["O", 0.8268, 0.981, 0.6562], ["Ba", 0.6065, 0.346, 0.8197], ["O", 0.0302, 0.6019, 0.6053], ["O", 0.7727, 0.2739, 0.8902], ["O", 0.5121, 0.5641, 0.8096], ["Ba", 0.2675, 0.8103, 0.591], ["Ba", 0.6048, 0.2591, 0.7143], ["N", 0.0035, 0.9037, 0.7285], ["O", 0.1447, 0.1981, 0.5302], ["O", 0.7288, 0.1974, 0.4355], ["Y", 0.3206, 0.1687, 0.7262], ["Y", 0.7594, 0.7607, 0.9302], ["O", 0.223, 0.0439, 0.9602], ["O", 0.8767, 0.3737, 0.9881], ["Y", 0.9413, 0.8334, 0.853], ["O", 0.0309, 0.1968, 0.9654], ["N", 0.1217, 0.6244, 0.9826], ["Ba", 0.9808, 0.1712, 0.8657], ["O", 0.6932, 0.9822, 0.5058], ["O", 0.4102, 0.2988, 0.7673], ["Ba", 0.2943, 0.959, 0.8832], ["Ba", 0.2511, 0.7844, 0.7023], ["Ba", 0.7223, 0.6216, 0.732], ["O", 0.3385, 0.6705, 0.8875], ["O", 0.937, 0.0091, 0.4391], ["O", 0.3794, 0.8792, 0.9868], ["Y", 0.3758, 0.5032, 0.7523], ["N", 0.6201, 0.6279, 0.4198], ["O", 0.5559, 0.4105, 0.8968], ["Ba", 0.5864, 0.8857, 0.6585], ["Y", 0.2258, 0.4892, 0.4517], ["Ba", 0.508, 0.2805, 0.4556], ["N", 0.4316, 0.204, 0.5203], ["O", 0.4392, 0.257, 0.9638], ["O", 0.3877, 0.7238, 0.758], ["Ba", 0.9318, 0.7707, 0.656], ["Y", 0.2907, 0.3232, 0.5436], ["Ba", 0.0116, 0.7718, 0.4465], ["N", 0.4958, 0.1216, 0.8738], ["O", 0.3097, 0.9839, 0.7543], ["O", 0.2656, 0.26, 0.6041], ["O", 0.1213, 0.1261, 0.4113], ["Y", 0.0501, 0.5629, 0.5428], ["N", 0.2379, 0.5102, 0.514], ["O", 0.4683, 0.0785, 0.6881], ["O", 0.5069, 0.8426, 0.8255], ["Y", 0.7682, 0.4779, 0.8937], ["Y", 0.5927, 0.2256, 0.9168], ["O", 0.1862, 0.0959, 0.8312], ["O", 0.6401, 0.645, 0.8926], ["Ba", 0.1557, 0.3842, 0.6667], ["O", 0.8287, 0.7565, 0.7989], ["O", 0.779, 0.8012, 0.4326], ["O", 0.2028, 0.5565, 0.72], ["O", 0.2368, 0.6944, 0.4334], ["Y", 0.3505, 0.6864, 0.8233], ["Y", 0.6668, 0.679, 0.832], ["O", 0.0248, 0.5224, 0.437], ["Ba", 0.5096, 0.5255, 0.65], ["Y", 0.1271, 0.9699, 0.7853], ["Y", 0.232, 0.2688, 0.9524], ["Ba", 0.4343, 0.7248, 0.4767], ["O", 0.5379, 0.0406, 0.5993], ["O", 0.0308, 0.9592, 0.8985], ["O", 0.3762, 0.8917, 0.5267], ["O", 0.1685, 0.3196, 0.8991], ["Y", 0.7214, 0.9928, 0.4451], ["Y", 0.0923, 0.1349, 0.5916], ["Y", 0.0129, 0.0553, 0.681], ["O", 0.5531, 0.4871, 0.7198], ["O", 0.426, 0.4983, 0.4361], ["O", 0.7457, 0.5481, 0.9577], ["Ba", 0.8467, 0.4549, 0.6125], ["O", 0.3958, 0.7423, 0.6432], ["O", 0.2446, 0.5233, 0.8067], ["O", 0.5914, 0.9505, 0.3907], ["O", 0.9801, 0.2298, 0.6347], ["O", 0.9304, 0.0776, 0.5585], ["O", 0.7525, 0.8736, 0.8763], ["O", 0.6549, 0.8364, 0.7305], ["O", 0.9013, 0.6595, 0.8916], ["Ba", 0.8431, 0.8668, 0.5501], ["O", 0.3656, 0.8736, 0.4124], ["O", 0.4876, 0.0402, 0.4482], ["O", 0.3005, 0.4739, 0.9595], ["O", 0.6096, 0.3017, 0.6387], ["O", 0.87, 0.3711, 0.4124], ["Ba", 0.2534, 0.0605, 0.482], ["O", 0.9015, 0.4269, 0.5368], ["Y", 0.4937, 0.9019, 0.7632], ["Ba", 0.1275, 0.5723, 0.9057], ["Ba", 0.9328, 0.2158, 0.5004], ["Y", 0.5166, 0.0308, 0.5366], ["O", 0.3709, 0.3168, 0.6817], ["Ba", 0.8063, 0.5456, 0.478], ["Y", 0.6244, 0.9961, 0.845], ["O", 0.7914, 0.9797, 0.9601], ["O", 0.9342, 0.9958, 0.8127], ["O", 0.7649, 0.5006, 0.8313], ["O", 0.2657, 0.2867, 0.4376], ["O", 0.1418, 0.7967, 0.8217], ["O", 0.5516, 0.7256, 0.9622], ["Ba", 0.7651, 0.1394, 0.6093], ["Ba", 0.3062, 0.2869, 0.8376], ["N", 0.9452, 0.7035, 0.5125], ["Y", 0.0037, 0.9854, 0.9568], ["Y", 0.4749, 0.5781, 0.9214], ["O", 0.648, 0.0412, 0.7839], ["O", 0.625, 0.1345, 0.9858]]}, "structure_after_r2scan": {"lattice_angstrom": [[10.88, 0.0, 0.0], [0.0, 10.88, 0.0], [0.0, 0.0, 34.568]], "sites_fractional": [["Si", 0.0067, 0.0331, 0.3946], ["Si", 0.2233, 0.2301, 0.3933], ["Si", 0.9732, 0.4713, 0.3933], ["Si", 0.2744, 0.766, 0.3925], ["Si", 0.4563, 0.9953, 0.4026], ["Si", 0.7692, 0.2658, 0.3923], ["Si", 0.512, 0.5353, 0.3965], ["Si", 0.7267, 0.7159, 0.3956], ["Si", 0.1235, 0.3753, 0.3545], ["Si", 0.3687, 0.1243, 0.3556], ["Si", 0.1174, 0.8759, 0.3582], ["Si", 0.3807, 0.6317, 0.352], ["Si", 0.616, 0.3782, 0.3584], ["Si", 0.8751, 0.1309, 0.3514], ["Si", 0.6453, 0.858, 0.3513], ["Si", 0.8724, 0.6176, 0.3556], ["Si", 0.0024, 0.2528, 0.3131], ["Si", 0.2452, 0.9964, 0.3159], ["Si", 0.9977, 0.7479, 0.3166], ["Si", 0.2512, 0.502, 0.3153], ["Si", 0.4997, 0.2495, 0.3167], ["Si", 0.7532, 0.9997, 0.3135], ["Si", 0.502, 0.7541, 0.3129], ["Si", 0.7448, 0.4959, 0.3157], ["Si", 0.125, 0.125, 0.2754], ["Si", 0.375, 0.375, 0.2754], ["Si", 0.125, 0.625, 0.2754], ["Si", 0.375, 0.875, 0.2754], ["Si", 0.625, 0.125, 0.2754], ["Si", 0.875, 0.375, 0.2754], ["Si", 0.625, 0.625, 0.2754], ["Si", 0.875, 0.875, 0.2754], ["Si", 0.0, 0.0, 0.236], ["Si", 0.25, 0.25, 0.236], ["Si", 0.0, 0.5, 0.236], ["Si", 0.25, 0.75, 0.236], ["Si", 0.5, 0.0, 0.236], ["Si", 0.75, 0.25, 0.236], ["Si", 0.5, 0.5, 0.236], ["Si", 0.75, 0.75, 0.236], ["Si", 0.125, 0.375, 0.1967], ["Si", 0.375, 0.125, 0.1967], ["Si", 0.125, 0.875, 0.1967], ["Si", 0.375, 0.625, 0.1967], ["Si", 0.625, 0.375, 0.1967], ["Si", 0.875, 0.125, 0.1967], ["Si", 0.625, 0.875, 0.1967], ["Si", 0.875, 0.625, 0.1967], ["Si", 0.0, 0.25, 0.1574], ["Si", 0.25, 0.0, 0.1574], ["Si", 0.0, 0.75, 0.1574], ["Si", 0.25, 0.5, 0.1574], ["Si", 0.5, 0.25, 0.1574], ["Si", 0.75, 0.0, 0.1574], ["Si", 0.5, 0.75, 0.1574], ["Si", 0.75, 0.5, 0.1574], ["Si", 0.125, 0.125, 0.118], ["Si", 0.375, 0.375, 0.118], ["Si", 0.125, 0.625, 0.118], ["Si", 0.375, 0.875, 0.118], ["Si", 0.625, 0.125, 0.118], ["Si", 0.875, 0.375, 0.118], ["Si", 0.625, 0.625, 0.118], ["Si", 0.875, 0.875, 0.118], ["Si", 0.001, 0.9992, 0.0777], ["Si", 0.2489, 0.2501, 0.0782], ["Si", 0.003, 0.4971, 0.0789], ["Si", 0.251, 0.7503, 0.0782], ["Si", 0.503, 0.9968, 0.0803], ["Si", 0.7451, 0.2541, 0.0788], ["Si", 0.5, 0.5013, 0.0771], ["Si", 0.7512, 0.7496, 0.0778], ["Si", 0.1301, 0.3774, 0.0371], ["Si", 0.3749, 0.1173, 0.042], ["Si", 0.1251, 0.872, 0.0375], ["Si", 0.3777, 0.6302, 0.0378], ["Si", 0.6244, 0.3777, 0.0362], ["Si", 0.87, 0.127, 0.0408], ["Si", 0.6278, 0.8801, 0.0388], ["Si", 0.8781, 0.6209, 0.0402], ["Si", 0.9749, 0.2681, 0.002], ["Si", 0.2769, 0.9782, 0.9996], ["Si", 0.0196, 0.7186, 0.9995], ["Si", 0.2343, 0.5304, 0.9974], ["Si", 0.5124, 0.2227, 0.003], ["Si", 0.7288, 0.0265, 0.999], ["Si", 0.4862, 0.7773, 0.9995], ["Si", 0.7784, 0.482, 0.9982], ["O", 0.9433, 0.7887, 0.9653], ["O", 0.1321, 0.9846, 0.6311], ["O", 0.7524, 0.6164, 0.6601], ["Y", 0.4354, 0.1921, 0.6334], ["Ba", 0.0588, 0.6027, 0.7795], ["Y", 0.8238, 0.9183, 0.764], ["O", 0.1282, 0.1851, 0.7101], ["O", 0.8351, 0.9671, 0.6505], ["Ba", 0.6092, 0.3389, 0.8195], ["O", 0.0229, 0.5845, 0.6061], ["O", 0.7693, 0.2665, 0.8872], ["O", 0.5165, 0.5612, 0.8082], ["Ba", 0.3065, 0.8565, 0.5963], ["Ba", 0.6026, 0.2637, 0.7129], ["N", 0.0045, 0.9035, 0.7281], ["O", 0.1445, 0.1992, 0.5286], ["O", 0.7278, 0.1942, 0.4317], ["Y", 0.3182, 0.1674, 0.7253], ["Y", 0.7603, 0.7541, 0.9302], ["O", 0.2212, 0.0401, 0.96], ["O", 0.8768, 0.3716, 0.9862], ["Y", 0.9434, 0.8275, 0.8533], ["O", 0.0306, 0.1965, 0.9644], ["N", 0.1238, 0.6231, 0.9809], ["Ba", 0.984, 0.1663, 0.8655], ["O", 0.7018, 0.998, 0.5046], ["O", 0.4089, 0.296, 0.7664], ["Ba", 0.2932, 0.9532, 0.8836], ["Ba", 0.2513, 0.7822, 0.7043], ["Ba", 0.7168, 0.6157, 0.7342], ["O", 0.3423, 0.6636, 0.888], ["O", 0.9371, 0.0058, 0.4357], ["O", 0.3804, 0.8778, 0.9851], ["Y", 0.3743, 0.5001, 0.7528], ["N", 0.6229, 0.6223, 0.4163], ["O", 0.5558, 0.4048, 0.896], ["Ba", 0.5977, 0.887, 0.6607], ["Y", 0.2228, 0.4834, 0.4486], ["Ba", 0.5149, 0.2857, 0.4572], ["N", 0.4249, 0.1962, 0.5174], ["O", 0.4403, 0.2542, 0.9629], ["O", 0.3859, 0.7218, 0.7595], ["Ba", 0.9374, 0.7547, 0.6569], ["Y", 0.2924, 0.3224, 0.5423], ["Ba", 0.0149, 0.7718, 0.4486], ["N", 0.4944, 0.1162, 0.8733], ["O", 0.3096, 0.9823, 0.7536], ["O", 0.2638, 0.2612, 0.6022], ["O", 0.1219, 0.1244, 0.4075], ["Y", 0.0558, 0.5607, 0.5439], ["N", 0.2413, 0.5081, 0.5102], ["O", 0.4685, 0.0794, 0.6874], ["O", 0.5094, 0.8377, 0.8261], ["Y", 0.7684, 0.4713, 0.8935], ["Y", 0.5925, 0.2202, 0.9161], ["O", 0.1863, 0.0921, 0.8307], ["O", 0.6411, 0.6373, 0.8925], ["Ba", 0.1501, 0.3847, 0.6659], ["O", 0.8325, 0.7504, 0.7989], ["O", 0.7814, 0.799, 0.4313], ["O", 0.1992, 0.5526, 0.7207], ["O", 0.2376, 0.6912, 0.4318], ["Y", 0.3548, 0.6798, 0.8239], ["Y", 0.6703, 0.6752, 0.8327], ["O", 0.0235, 0.5238, 0.4346], ["Ba", 0.5087, 0.5312, 0.6484], ["Y", 0.128, 0.9645, 0.7855], ["Y", 0.2327, 0.2651, 0.9523], ["Ba", 0.4166, 0.6934, 0.4892], ["O", 0.5153, 0.0296, 0.5979], ["O", 0.0301, 0.955, 0.8985], ["O", 0.3762, 0.8964, 0.5235], ["O", 0.1704, 0.3138, 0.8986], ["Y", 0.7207, 0.9917, 0.4443], ["Y", 0.0908, 0.1402, 0.5909], ["Y", 0.0139, 0.0523, 0.6796], ["O", 0.5468, 0.4864, 0.7186], ["O", 0.4229, 0.4926, 0.4322], ["O", 0.7416, 0.5436, 0.9574], ["Ba", 0.8299, 0.4552, 0.6103], ["O", 0.4067, 0.7471, 0.6486], ["O", 0.2477, 0.5168, 0.8078], ["O", 0.5916, 0.948, 0.3876], ["O", 0.9729, 0.2253, 0.6339], ["O", 0.9301, 0.079, 0.5581], ["O", 0.7525, 0.8631, 0.8756], ["O", 0.6556, 0.834, 0.7319], ["O", 0.9022, 0.652, 0.8909], ["Ba", 0.841, 0.8662, 0.5517], ["O", 0.3648, 0.8776, 0.41], ["O", 0.4935, 0.0461, 0.4447], ["O", 0.3001, 0.4687, 0.9589], ["O", 0.6084, 0.2947, 0.6378], ["O", 0.8708, 0.3682, 0.4083], ["Ba", 0.2567, 0.059, 0.4809], ["O", 0.9102, 0.4256, 0.5343], ["Y", 0.4933, 0.8991, 0.7645], ["Ba", 0.1306, 0.5668, 0.9046], ["Ba", 0.9308, 0.2154, 0.5004], ["Y", 0.5196, 0.0295, 0.5346], ["O", 0.3668, 0.314, 0.6806], ["Ba", 0.7959, 0.556, 0.4839], ["Y", 0.6265, 0.9911, 0.8459], ["O", 0.7898, 0.9767, 0.9592], ["O", 0.9356, 0.99, 0.8132], ["O", 0.7672, 0.4952, 0.8311], ["O", 0.2691, 0.2824, 0.435], ["O", 0.1431, 0.7924, 0.8221], ["O", 0.5534, 0.7264, 0.961], ["Ba", 0.7636, 0.1343, 0.6084], ["Ba", 0.3111, 0.2804, 0.8382], ["N", 0.9503, 0.7044, 0.5142], ["Y", 0.0025, 0.9836, 0.9568], ["Y", 0.4773, 0.5714, 0.9225], ["O", 0.6506, 0.0355, 0.7852], ["O", 0.6249, 0.1315, 0.985]]}, "definitions": "The barrier for holes is the channel's valence edge less the insulator's, and that for electrons is the insulator's conduction edge less the channel's. By our own rule, the glass's valence edge passes over one filled level for every 20 anions, which in oxides usually puts it 0.2 to 0.7 eV under the highest, and with nitrogen can put it further. Its conduction edge passes over up to as many empty levels that are spread over fewer than ten atoms.", "run_times": ["r²SCAN and HSE06 on the channel's crystal in our DFT code (8 atoms): 26 s on 16 vCPUs (Intel Xeon).", "melt, quench and vibrations of the glass with PET-MAD, 6 runs (92 atoms): 1,623 to 1,756 s each on 4 vCPUs (AMD EPYC).", "r²SCAN relaxation of the glass in our DFT code, 6 runs (92 atoms): 208 to 946 s each on 16 vCPUs (AMD EPYC, Intel Xeon).", "levels of the glass in our DFT code, once with HSE06 and twice with dielectric-dependent PBE0, 6 runs (92 atoms): 275 to 505 s each on 16 vCPUs (AMD EPYC, Intel Xeon).", "melt and quench of the insulator on the channel with PET-MAD, 10 runs (204 atoms): 777 to 1,339 s each on 16 vCPUs (AMD EPYC).", "r²SCAN relaxation of the stack in our DFT code, 10 runs (204 atoms): 144 to 577 s each on 16 vCPUs (AMD EPYC, Intel Xeon)."]}